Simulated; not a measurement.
{"formula": "SrPtCu2", "space_group": "Pmmn", "property": "Bader charges", "method": {"name": "r²SCAN, with Bader's analysis of the density", "program": "our DFT code", "known_error": "In our tests on over 100 crystals, our DFT code's and VASP's mean charges of an element differed by 0.01 e in the median, and by about 0.3 e at most, in perchlorates, where our DFT code's match a calculation with all the electrons."}, "notes": ["A Bader charge is not an oxidation state: in a salt it's usually smaller, and in an alloy it also counts how the atoms share the space.", "Our own script averages the atoms' charges, and gives any maximum of the density on a bond between two like atoms of a non-metal or metalloid to those atoms.", "Electrons between the atoms, as in an electride, count as an atom's unless the density has a maximum there.", "The values leave out spin–orbit coupling."], "values": {"mean_charges_e": {"Sr": 1.4, "Pt": -1.22, "Cu": -0.09}, "mean_basin_volumes_Å3": {"Sr": 19.8, "Pt": 28.1, "Cu": 16.1}}, "structure": {"origin_choice": 2, "cell": {"a": 4.262, "b": 6.592, "c": 5.697}, "sites": [["Sr", "2a", 0.25, 0.25, 0.1096], ["Pt", "2b", 0.25, 0.75, 0.3243], ["Cu", "4e", 0.25, 0.057, 0.5963]], "relaxed_in": "r²SCAN", "starting_structure": "a calculated one from the Alexandria database"}, "ground_state": {"method": "r²SCAN", "program": "our DFT code", "energy_above_hull_meV_per_atom": 59, "magnetic_order": "none"}, "run_times": {"this_property": ["Our DFT code, r²SCAN single point with Bader charges (8 atoms, 588 k-points): 36 s on 4 vCPUs (AMD EPYC)."]}}